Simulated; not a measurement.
{"formula": "CoPS3", "space_group": "C2/m", "property": "relaxed structure and ground state", "method": {"name": "revPBE", "program": "dft", "in_general": "The crystal is relaxed with density functional theory in a plane-wave PAW code, using revPBE, a GGA functional, with spin. DFT starts from a learned potential's guess (PET-MAD or PET-OMat) where that lies near the starting structure, and from the starting structure too where the guess goes far. A few collinear magnetic orders are tried wherever a moment survives, and the relaxation keeps the starting symmetry unless such an order lowers it. All this is at 0 K, for perfectly ordered crystals, without zero-point energy, spin–orbit coupling, a Hubbard U or long-range dispersion forces.", "caveats": ["The ground state's runs didn't search the filling of the open d or f shell, so a state of lower energy, perhaps with a gap, may have been missed."]}, "caution": "Some of these results are doubtful; see the notes after them.", "values": {"volume_Å3_per_atom": 26.09, "density_g_per_cm3": 2.37, "formation_energy_eV_per_atom": -0.179, "band_gap_eV": 0.0, "magnetic_order": "antiferromagnetic", "net_spin_moment_μB_per_formula_unit": 0.0, "largest_atomic_spin_moment_μB": 0.9}, "structure": {"cell": {"a": 5.822, "b": 10.085, "c": 9.352, "beta": 108.09}, "sites": [["Co", "4g", 0, 0.167, 0], ["P", "4i", 0.4388, 0, 0.8772], ["S", "4i", 0.2282, 0, 0.1624], ["S", "8j", 0.2425, 0.1768, 0.8376]], "relaxed_in": "revPBE", "starting_structure": "a calculated one from the Materials Project", "before_relaxation": {"space_group": "C2/m", "cell": {"a": 5.77, "b": 9.993, "c": 6.86, "beta": 106.34}, "sites": [["Co", "4g", 0, 0.1667, 0], ["P", "4i", 0.4443, 0, 0.8357], ["S", "4i", 0.2189, 0, 0.2182], ["S", "8j", 0.25, 0.1773, 0.7826]]}}, "notes_on_the_results": {"notes": ["Relaxed CoPS₃: space group C2/m, 10 atoms in the primitive cell, 26.09 Å³ per atom, 2.37 g/cm³", "Neighbours: Co has 6 S (4 at 2.37 and 2 at 2.38 Å) [CoS₆ octahedron, angles 87 to 97°]. P has 3 S (1 at 2.08 and 2 at 2.09 Å) and 1 P at 2.18 Å. S1 has 1 P at 2.08 Å and 2 Co at 2.38 Å. S2 has 1 P at 2.09 Å and 2 Co at 2.37 Å. The shortest Co–Co distance is 3.36 Å.", "The strongest bonds, judged by their lengths, form layers, and the shortest contact between those is S–S at 6.06 Å.", "DFT ends in this structure from a learned potential's guess, which lay near the starting structure.", "Formation energy: −0.179 eV per atom, from ferromagnetic hcp Co (space group P6_3/mmc), black P (space group Cmce; measured enthalpies usually start from red P or else from white P, which lies higher) and orthorhombic S₈ (space group Fddd).", "Magnetism: antiferromagnetic, with no net moment. Spins are opposed in 2/3 of the Co–Co pairs at 3.36 Å. The moments within atomic spheres, whose radii are about 0.4 of each atom's shortest bond and so grow with it, are Co ±0.90 μB.", "This is the lowest state found from 21 collinear starts. On the structure relaxed from parallel spins, rougher runs with fewer k-points give the states these energies in meV per Co, by the share of Co–Co pairs that are opposed: this order (2/3 at 3.36 Å and none at 9.04 Å), −26; 2/3 at 3.36 Å and all at 9.04 Å, −26; 2/3 at 3.36 Å and half at 9.04 Å, −26; parallel, 0; all at 3.36 Å and all at 9.04 Å (0.6 μB on Co), +53. With each relaxed and with the full k-points, this state lies 23 meV per Co below parallel spins. The list leaves out further states, from 0.0 up.", "Band gap (revPBE): none, as the valence and conduction bands overlap, by at least 0.03 eV. The density of states at the Fermi level, averaged over about 0.1 eV, is 0.19 per eV per atom."], "on_the_method": {"caveats": ["Its layers, chains or molecules are all but unbound in this functional, so its volume probably depends on where the relaxation stopped."]}}, "run_times": {"this_calculation": ["The learned potential PET-OMat, first guess at the structure, which DFT may not use (10 atoms): 9 s on 4 vCPUs (AMD EPYC).", "revPBE single point, 13 runs (10 atoms): from 15 s (48 k-points, spin-polarised) to 42 s (135 k-points, spin-polarised, light settings) on 4 vCPUs (Intel Xeon), summing to 5.8 min.", "revPBE single point, 14 runs (20 atoms, spin-polarised, light settings): from 5 s to 15 s (both of those: 72 k-points) on 16 vCPUs, summing to 2.2 min.", "revPBE relaxation, 9 runs: from 8 s (10 atoms, 324 k-points, spin-polarised, 2 steps) to 42 s (10 atoms, 192 k-points, spin-polarised, 22 steps) on 16 vCPUs, summing to 3.7 min.", "revPBE single point with band energies, 3 runs (20 atoms, 175 k-points, spin-polarised): from 24 s (bands at 116 k-points) to 1.7 min (bands at 70 k-points) on 16 vCPUs, summing to 3.2 min.", "Together these used 2.8 vCPU-hours."]}}